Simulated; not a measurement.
{"material": "amorphous Be₀.₈La₀.₂O₀.₆₇N₀.₂₉ on 4H-SiC", "family": "amorphous insulators on GaN and silicon carbide", "design": {"channel": "4H-SiC", "host": "Be", "guest": "La", "share": 0.2, "nitrogen": 0.3}, "what": "one cell of amorphous Be₀.₈La₀.₂O₀.₆₇N₀.₂₉", "formula": "Be56La14N20O47", "method": "Quenched from the melt with the learned potential PET-MAD, which also gave the vibrations, and relaxed with its cell in r²SCAN (our DFT code). The gap with vibrations is from one snapshot, so its difference from the gap at rest is noisy. A gap is at Γ. It passes over one filled level for every 20 anions, and up to as many empty ones that are spread over fewer than ten atoms. The optical permittivity is from r²SCAN in VASP.", "check_against_measurements": {"summary": "Barriers for holes were compared with 18 photoemission values from three groups, mostly of simple oxides on GaN. A change of insulator within one group's values was 0.63 eV off, against 1.03 eV for predicting no change, but among the metal oxides alone it was hardly better than predicting no change. Barriers for electrons failed the same check (1.6 eV off, no better than no change), and oxynitrides, the interface's own dipole and the other properties are unchecked.", "properties": {"barrier for holes": {"bar": "missed, with an error in a change of 0.63 eV, where 0.5 was allowed and predicting no change gives 1.03", "least_change_taken_as_resolved": "0.65 eV"}}, "failed": {"barrier for electrons": "an error in a change of 1.63 eV, against a bar of 0.50 and 1.60 for predicting no change"}}, "known_limit": "Against 12 measured cases on GaN and SiC, ten of this method's conduction edges were within about 0.8 eV, as often high as low. MgO's was about 3 eV too low, and that of an oxide of Al and Ti 1.5 eV too high. So a change in the barrier for electrons between insulators was no better than predicting none.", "caveats": ["By our own rule, a cell is partly crystallised if its cations' strongest Bragg peak is over half a perfect crystal's. Glassy ones have 0.15 to 0.4 of it, and some lie between.", "The hybrid's gaps of these glasses can miss those of real films by about 2 eV either way. Silica's is 9.9 eV against a measured 8.9 (Afanas'ev and Stesmans, 2000), and MgO's barriers on GaN are 2.3 eV for holes and 0.1 for electrons, against a measured 1.2 and 2.8 (Supardan and colleagues, 2019)."], "quench_ps": 14.1, "partly_crystallised": false, "density_g_cm3": 3.903, "optical_permittivity_zz": 3.758, "gap_ev": {"r2scan": 3.476, "hse06": 4.343, "dielectric_dependent_pbe0": 5.208, "dielectric_dependent_pbe0_with_vibrations": 5.096}, "cations": {"Be": {"anions_around": 3.375, "median_bond_angstrom": 1.624}, "La": {"anions_around": 6.929, "median_bond_angstrom": 2.561}}, "largest_force_left_ev_angstrom": 0.024, "structure_from_learned_potential": {"lattice_angstrom": [[11.387, 0.0, 0.0], [0.0, 11.387, 0.0], [0.0, 0.0, 11.387]], "sites_fractional": [["O", 0.5403, 0.7943, 0.0248], ["Be", 0.1295, 0.2764, 0.3262], ["O", 0.6103, 0.612, 0.9128], ["Be", 0.8848, 0.205, 0.9147], ["O", 0.7242, 0.0783, 0.6969], ["O", 0.9352, 0.2747, 0.5946], ["O", 0.5526, 0.1868, 0.2497], ["O", 0.3746, 0.4504, 0.5259], ["O", 0.566, 0.8035, 0.4256], ["N", 0.9924, 0.4506, 0.7582], ["Be", 0.5159, 0.9162, 0.9564], ["O", 0.0897, 0.2339, 0.4555], ["Be", 0.8845, 0.791, 0.4485], ["Be", 0.3215, 0.8057, 0.8593], ["Be", 0.5045, 0.9607, 0.7743], ["Be", 0.112, 0.0981, 0.1662], ["N", 0.2418, 0.3627, 0.323], ["Be", 0.6164, 0.7883, 0.299], ["N", 0.9278, 0.6626, 0.8985], ["Be", 0.7519, 0.6303, 0.6013], ["O", 0.4773, 0.5599, 0.0752], ["Be", 0.1888, 0.4554, 0.9636], ["Be", 0.0823, 0.8385, 0.928], ["La", 0.683, 0.0885, 0.078], ["Be", 0.0801, 0.8627, 0.5216], ["Be", 0.6907, 0.4283, 0.6361], ["Be", 0.5307, 0.8707, 0.1415], ["N", 0.8246, 0.2896, 0.8045], ["Be", 0.3319, 0.3524, 0.6104], ["O", 0.4029, 0.9095, 0.8765], ["Be", 0.8944, 0.98, 0.9537], ["Be", 0.0256, 0.6646, 0.0004], ["O", 0.3022, 0.0628, 0.2659], ["La", 0.1863, 0.5274, 0.2058], ["La", 0.9386, 0.0884, 0.692], ["N", 0.4376, 0.3044, 0.699], ["Be", 0.5255, 0.2728, 0.5848], ["N", 0.2773, 0.4047, 0.0608], ["Be", 0.9464, 0.2394, 0.4555], ["Be", 0.8046, 0.9035, 0.2207], ["O", 0.769, 0.847, 0.7859], ["N", 0.8094, 0.498, 0.6132], ["Be", 0.7048, 0.3524, 0.8648], ["O", 0.9924, 0.9232, 0.8707], ["O", 0.1975, 0.5883, 0.4323], ["O", 0.6066, 0.9785, 0.8784], ["N", 0.8609, 0.9332, 0.0859], ["O", 0.1702, 0.5773, 0.6694], ["O", 0.4133, 0.7083, 0.5778], ["O", 0.6161, 0.3652, 0.5419], ["Be", 0.9668, 0.4604, 0.3938], ["Be", 0.1177, 0.8105, 0.1864], ["N", 0.096, 0.9588, 0.2056], ["La", 0.9379, 0.7502, 0.7143], ["Be", 0.823, 0.0073, 0.4071], ["Be", 0.4995, 0.1877, 0.7589], ["Be", 0.1168, 0.9467, 0.775], ["O", 0.9986, 0.5571, 0.3107], ["Be", 0.491, 0.6747, 0.9724], ["Be", 0.9462, 0.4984, 0.6266], ["Be", 0.7241, 0.9793, 0.8108], ["O", 0.0294, 0.469, 0.5214], ["La", 0.7579, 0.7467, 0.9999], ["O", 0.0766, 0.5335, 0.9951], ["Be", 0.0666, 0.3357, 0.5633], ["O", 0.4897, 0.0029, 0.074], ["N", 0.7821, 0.7571, 0.5435], ["N", 0.0749, 0.7868, 0.0579], ["Be", 0.3086, 0.4734, 0.4031], ["Be", 0.9214, 0.2108, 0.2668], ["O", 0.9108, 0.3412, 0.3615], ["N", 0.1508, 0.9414, 0.4295], ["O", 0.7057, 0.9907, 0.4755], ["Be", 0.5226, 0.3614, 0.803], ["Be", 0.5833, 0.4893, 0.9804], ["O", 0.5996, 0.6612, 0.2517], ["Be", 0.8728, 0.3602, 0.6899], ["Be", 0.6383, 0.0298, 0.5961], ["N", 0.5768, 0.8972, 0.6482], ["N", 0.0559, 0.2202, 0.2103], ["O", 0.0166, 0.743, 0.484], ["O", 0.3816, 0.9387, 0.5217], ["O", 0.1867, 0.1351, 0.051], ["O", 0.6885, 0.4606, 0.2963], ["Be", 0.9923, 0.5425, 0.872], ["Be", 0.2578, 0.9999, 0.5035], ["N", 0.8176, 0.0831, 0.8966], ["Be", 0.393, 0.4645, 0.0121], ["O", 0.6373, 0.4396, 0.7634], ["Be", 0.7016, 0.5749, 0.2277], ["Be", 0.6716, 0.8528, 0.5096], ["N", 0.6579, 0.8998, 0.2187], ["Be", 0.4117, 0.0765, 0.5953], ["Be", 0.0723, 0.6591, 0.378], ["La", 0.321, 0.7573, 0.391], ["La", 0.8625, 0.4133, 0.1161], ["Be", 0.1979, 0.2191, 0.5408], ["O", 0.5332, 0.1393, 0.5411], ["O", 0.4713, 0.4265, 0.9101], ["Be", 0.0266, 0.9352, 0.3359], ["Be", 0.1957, 0.9946, 0.3091], ["La", 0.5481, 0.5647, 0.4488], ["Be", 0.6413, 0.574, 0.7904], ["Be", 0.0811, 0.2376, 0.0657], ["Be", 0.9542, 0.3485, 0.8497], ["La", 0.2489, 0.2246, 0.825], ["O", 0.1264, 0.0835, 0.7704], ["N", 0.9942, 0.2814, 0.9648], ["La", 0.3641, 0.571, 0.7245], ["O", 0.1484, 0.7291, 0.28], ["Be", 0.6723, 0.7993, 0.6946], ["O", 0.0547, 0.9069, 0.6483], ["La", 0.3508, 0.258, 0.1919], ["O", 0.2232, 0.4347, 0.8367], ["Be", 0.4714, 0.8362, 0.5745], ["O", 0.644, 0.6575, 0.6879], ["O", 0.7917, 0.5994, 0.1336], ["O", 0.6945, 0.403, 0.9921], ["O", 0.4139, 0.8475, 0.2221], ["La", 0.6966, 0.2754, 0.3654], ["N", 0.3953, 0.5643, 0.3133], ["Be", 0.729, 0.172, 0.802], ["O", 0.4337, 0.0757, 0.7347], ["O", 0.3739, 0.6853, 0.8893], ["N", 0.1909, 0.3242, 0.6375], ["Be", 0.1423, 0.5489, 0.5435], ["O", 0.2878, 0.1238, 0.5462], ["O", 0.8782, 0.1334, 0.3972], ["Be", 0.4809, 0.5968, 0.2079], ["Be", 0.1399, 0.4472, 0.7283], ["O", 0.8065, 0.2229, 0.1872], ["O", 0.1903, 0.8445, 0.845], ["Be", 0.9935, 0.9022, 0.1103], ["La", 0.2982, 0.9519, 0.0702], ["N", 0.8895, 0.896, 0.3456], ["O", 0.6034, 0.2332, 0.8387], ["La", 0.5061, 0.0124, 0.3458]]}, "structure_after_r2scan": {"lattice_angstrom": [[11.298, 0.046, -0.038], [0.046, 11.464, -0.136], [-0.038, -0.136, 11.438]], "sites_fractional": [["O", 0.5395, 0.7957, 0.0242], ["Be", 0.1285, 0.2766, 0.3252], ["O", 0.6079, 0.6135, 0.9112], ["Be", 0.8879, 0.2053, 0.9164], ["O", 0.7224, 0.0781, 0.7011], ["O", 0.9353, 0.2732, 0.5916], ["O", 0.5519, 0.1855, 0.2542], ["O", 0.3736, 0.4517, 0.5271], ["O", 0.5626, 0.8073, 0.4269], ["N", 0.9902, 0.4467, 0.7576], ["Be", 0.5151, 0.9162, 0.9565], ["O", 0.0911, 0.2331, 0.4529], ["Be", 0.8821, 0.7899, 0.4479], ["Be", 0.3213, 0.8074, 0.8568], ["Be", 0.5052, 0.9614, 0.7748], ["Be", 0.1114, 0.0947, 0.1665], ["N", 0.2404, 0.3638, 0.3228], ["Be", 0.6127, 0.7894, 0.3005], ["N", 0.934, 0.6658, 0.8945], ["Be", 0.7522, 0.6315, 0.6002], ["O", 0.4763, 0.5615, 0.0758], ["Be", 0.187, 0.4516, 0.9632], ["Be", 0.0821, 0.836, 0.9257], ["La", 0.6845, 0.0851, 0.0782], ["Be", 0.0778, 0.8625, 0.5213], ["Be", 0.6898, 0.4287, 0.6342], ["Be", 0.5297, 0.8713, 0.1418], ["N", 0.827, 0.2871, 0.8036], ["Be", 0.333, 0.3541, 0.6095], ["O", 0.4045, 0.9088, 0.8722], ["Be", 0.8955, 0.9814, 0.9539], ["Be", 0.0305, 0.6653, 0.9991], ["O", 0.3006, 0.063, 0.2718], ["La", 0.1877, 0.5245, 0.2049], ["La", 0.9365, 0.089, 0.6891], ["N", 0.4381, 0.3046, 0.6976], ["Be", 0.5259, 0.2714, 0.5842], ["N", 0.2784, 0.399, 0.0584], ["Be", 0.9465, 0.2362, 0.4528], ["Be", 0.8044, 0.9023, 0.2218], ["O", 0.7717, 0.8498, 0.7863], ["N", 0.8066, 0.4992, 0.6069], ["Be", 0.7079, 0.3553, 0.8627], ["O", 0.9937, 0.9242, 0.8722], ["O", 0.1955, 0.5884, 0.4331], ["O", 0.6078, 0.9789, 0.8822], ["N", 0.8603, 0.9343, 0.0858], ["O", 0.1661, 0.5766, 0.6702], ["O", 0.4153, 0.7078, 0.5769], ["O", 0.6145, 0.3634, 0.5409], ["Be", 0.9652, 0.4592, 0.3948], ["Be", 0.1166, 0.8085, 0.1871], ["N", 0.0961, 0.9568, 0.2079], ["La", 0.9408, 0.7514, 0.7127], ["Be", 0.8214, 0.0069, 0.4061], ["Be", 0.5026, 0.1893, 0.7576], ["Be", 0.1138, 0.9476, 0.7775], ["O", 0.9963, 0.5523, 0.3101], ["Be", 0.4896, 0.6761, 0.973], ["Be", 0.9432, 0.4952, 0.6262], ["Be", 0.725, 0.9811, 0.8128], ["O", 0.0285, 0.4675, 0.5216], ["La", 0.7589, 0.7483, 0.9976], ["O", 0.0755, 0.5323, 0.9966], ["Be", 0.0659, 0.3354, 0.5605], ["O", 0.4877, 0.0008, 0.0762], ["N", 0.7797, 0.7571, 0.5428], ["N", 0.0806, 0.7882, 0.0561], ["Be", 0.3079, 0.4743, 0.4041], ["Be", 0.9203, 0.2104, 0.2628], ["O", 0.9123, 0.339, 0.3613], ["N", 0.1487, 0.941, 0.4313], ["O", 0.7074, 0.9904, 0.4791], ["Be", 0.5238, 0.3634, 0.8014], ["Be", 0.5848, 0.493, 0.9777], ["O", 0.5985, 0.6608, 0.2567], ["Be", 0.8763, 0.3551, 0.6912], ["Be", 0.6386, 0.0306, 0.5984], ["N", 0.5784, 0.8979, 0.6483], ["N", 0.0561, 0.2179, 0.2091], ["O", 0.0158, 0.7429, 0.4827], ["O", 0.3801, 0.9372, 0.5249], ["O", 0.1867, 0.1284, 0.052], ["O", 0.6964, 0.4619, 0.2856], ["Be", 0.9938, 0.5422, 0.8699], ["Be", 0.2561, 0.9989, 0.5068], ["N", 0.8187, 0.0852, 0.8988], ["Be", 0.3949, 0.4617, 0.0129], ["O", 0.6385, 0.4413, 0.7614], ["Be", 0.7035, 0.5799, 0.2262], ["Be", 0.6701, 0.8552, 0.5129], ["N", 0.6571, 0.8976, 0.2202], ["Be", 0.4119, 0.0749, 0.5987], ["Be", 0.0704, 0.6565, 0.3771], ["La", 0.3184, 0.7579, 0.3923], ["La", 0.8636, 0.4184, 0.1227], ["Be", 0.1987, 0.2191, 0.5396], ["O", 0.5332, 0.1365, 0.5454], ["O", 0.4727, 0.429, 0.9086], ["Be", 0.0261, 0.9319, 0.3368], ["Be", 0.1939, 0.9959, 0.3125], ["La", 0.548, 0.5687, 0.4512], ["Be", 0.6428, 0.5756, 0.7895], ["Be", 0.0811, 0.232, 0.0652], ["Be", 0.9552, 0.3479, 0.8518], ["La", 0.251, 0.2256, 0.8208], ["O", 0.1246, 0.084, 0.7708], ["N", 0.9977, 0.2829, 0.9651], ["La", 0.3621, 0.5732, 0.7265], ["O", 0.1432, 0.7267, 0.2798], ["Be", 0.6751, 0.8005, 0.6939], ["O", 0.054, 0.907, 0.6482], ["La", 0.3491, 0.2541, 0.1922], ["O", 0.2221, 0.4363, 0.8363], ["Be", 0.473, 0.8356, 0.5731], ["O", 0.6479, 0.6592, 0.6901], ["O", 0.793, 0.6075, 0.1334], ["O", 0.6996, 0.4107, 0.9884], ["O", 0.4125, 0.8446, 0.2229], ["La", 0.6985, 0.2816, 0.3623], ["N", 0.3951, 0.562, 0.3144], ["Be", 0.73, 0.1726, 0.8057], ["O", 0.4348, 0.0776, 0.7379], ["O", 0.3701, 0.6879, 0.8935], ["N", 0.1908, 0.3263, 0.6354], ["Be", 0.141, 0.548, 0.5431], ["O", 0.2876, 0.123, 0.5487], ["O", 0.8748, 0.1329, 0.3915], ["Be", 0.4807, 0.5963, 0.2093], ["Be", 0.1388, 0.4464, 0.7274], ["O", 0.806, 0.2253, 0.1828], ["O", 0.1896, 0.8443, 0.8417], ["Be", 0.9951, 0.9026, 0.1092], ["La", 0.2957, 0.946, 0.072], ["N", 0.8889, 0.8936, 0.3467], ["O", 0.6048, 0.2373, 0.8389], ["La", 0.5056, 0.0134, 0.3493]]}, "run_times": ["r²SCAN and HSE06 on the channel's crystal in our DFT code (8 atoms): 8 s on 16 vCPUs (Intel Xeon).", "melt, quench and vibrations of the glass with PET-MAD, 6 runs (137 atoms): 2,754 to 4,425 s each on 4 vCPUs (AMD EPYC).", "r²SCAN relaxation of the glass in our DFT code, 6 runs (137 atoms): 261 to 776 s each on 16 vCPUs (Intel Xeon).", "levels of the glass in our DFT code, once with HSE06 and twice with dielectric-dependent PBE0, 6 runs (137 atoms): 295 to 473 s each on 16 vCPUs (Intel Xeon).", "melt and quench of the insulator on the channel with PET-MAD, 10 runs (306 atoms): 993 to 2,965 s each on 16 vCPUs (AMD EPYC, Intel Xeon).", "r²SCAN relaxation of the stack in our DFT code, 10 runs (402 atoms): 225 to 844 s each on 16 vCPUs (Intel Xeon)."]}